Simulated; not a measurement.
{"formula": "Tl4CaCd3F12", "space_group": "Im-3m", "property": "band gap", "method": {"name": "HSE06, without phonons or spin–orbit coupling, but for the values that name the coupling", "program": "dft", "known_error": "In our tests on ten halides of Tl or Pb, HSE06 without spin–orbit coupling missed the measured gap by 0.3 eV on average, either way."}, "notes": ["Whether the gap is direct is left open, since the calculated cell is nearly 4 copies of a smaller one, whose bands it folds together.", "The change that spin–orbit coupling makes to the gap is from HSE06 made self-consistent with it.", "In our tests on five halides of Tl or Pb, HSE06's gap with the coupling was 0.4 to 1.0 eV narrower than the measured one."], "values": {"band_gap_eV": 5.38, "gap_type": null, "least_direct_gap_eV": null, "band_gap_with_spin_orbit_eV": 5.21}, "structure": {"cell": {"a": 8.834}, "sites": [["Tl", "8c", 0.25, 0.25, 0.25], ["Ca", "2a", 0, 0, 0], ["Cd", "6b", 0, 0.5, 0.5], ["F", "12d", 0.25, 0, 0.5], ["F", "12e", 0.2506, 0, 0]], "relaxed_in": "r²SCAN", "starting_structure": "a calculated one from the Alexandria database"}, "ground_state": {"method": "r²SCAN", "program": "dft", "energy_above_hull_meV_per_atom": 17, "band_gap_eV": 4.18, "band_gap_with_spin_orbit_eV": 4.01, "magnetic_order": "none"}, "run_times": {"this_property": ["HSE06 single point with band energies, 2 runs (20 atoms, 3×3×3 k-mesh): 21 s (bands at 2 k-points) and 23 s (bands at 1 k-point) on 16 vCPUs (Intel Xeon).", "HSE06+SOC single point with band energies (20 atoms, 3×3×3 k-mesh, bands at 1 k-point): 83 s on 32 vCPUs (Intel Xeon).", "Together these used 56 vCPU-minutes."]}}